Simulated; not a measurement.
{"formula": "SrAgInF6", "space_group": "P4_2nm", "property": "electric field gradients and quadrupole couplings", "method": {"name": "r²SCAN", "program": "dft", "known_error": "In our tests on 74 crystals, 83 quadrupole couplings of various elements lay typically 10% from the measured ones, and within 25% four times in five, though small ones can be far off."}, "notes": ["The gradients are for atoms at rest. Vzz is the tensor's principal value of largest size. A coupling is the size of eQVzz/h, for the isotope's tabulated quadrupole moment Q (Stone, IAEA, INDC(NDS)-0833, 2021). A site's number counts its element's sites in the structure's order.", "Spin–orbit coupling is left out, which can move the gradients at and beside In. In our tests it moved some heavy elements' by next to nothing, and Bi's in Bi₂Se₃ by over half.", "The remaining notes are on the crystal's structure and ground state.", "r²SCAN puts Cu's and Ag's filled d levels too high, so such a compound's gap is typically 1 to 2 eV too narrow, and can close."], "caution": "Some of these results are doubtful; see the notes after them.", "values": {"sites": {"Ag": {"Vzz_1e21_V_per_m2": 3.38, "asymmetry": 0.83}, "Sr": {"Vzz_1e21_V_per_m2": 4.72, "asymmetry": 0.09, "isotope": "87Sr", "quadrupole_coupling_size_MHz": 34.8, "highest_NQR_line_MHz": 5.8}, "In": {"Vzz_1e21_V_per_m2": 4.17, "asymmetry": 0.47, "Vzz_axis": "at right angles to c", "isotope": "115In", "quadrupole_coupling_size_MHz": 77.9, "highest_NQR_line_MHz": 12.7}, "F1": {"Vzz_1e21_V_per_m2": 7.77, "asymmetry": 0.43}, "F2": {"Vzz_1e21_V_per_m2": 6.63, "asymmetry": 0.51}, "F3": {"Vzz_1e21_V_per_m2": 8.01, "asymmetry": 0.4}}}, "structure": {"cell": {"a": 5.316, "c": 10.843}, "sites": [["Ag", "2a", 0, 0, 0], ["Sr", "2a", 0, 0, 0.3296], ["In", "2a", 0, 0, 0.6644], ["F", "4c", 0.1816, 0.1816, 0.518], ["F", "4c", 0.1846, 0.1846, 0.8078], ["F", "4c", 0.2235, 0.2235, 0.1696]], "relaxed_in": "r²SCAN", "starting_structure": "a calculated one from the Alexandria database"}, "ground_state": {"method": "r²SCAN", "program": "dft", "energy_above_hull_meV_per_atom": 66, "magnetic_order": "none"}, "notes_on_the_results": {"notes": ["By Löwdin's projections, In's p orbital along the axis of Vzz holds 0.30 electrons, and the two across it 0.33 each on average. These counts move charge from anions to cations, so they compare only between sites with like neighbours, and to about 0.03 electron. In our tests an imbalance of under 0.2 electron followed the gradient poorly.", "Where the asymmetry is near 1, Vzz's sign and axis say little."]}, "run_times": {"this_property": ["r²SCAN single point with electric field gradients (18 atoms, 128 k-points): 20 s on 4 vCPUs (AMD EPYC).", "r²SCAN single point (18 atoms, 128 k-points): 33 s on 4 vCPUs (AMD EPYC).", "Together these used 3.5 vCPU-minutes."]}}